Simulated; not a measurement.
{"formula": "MoN", "space_group": "P-6m2", "property": "dilute substitutional solute", "of": {"solute": "Ni"}, "method": {"name": "r²SCAN supercell, relaxed in a fixed cell and corrected for its strain", "program": "dft", "known_error": "In pure non-magnetic metals, plain r²SCAN missed 22 measured heats of solution by 0.13 eV on average and up to 0.5, 32 changes of volume by 0.6 Å³ and up to 3.8, with transition metals' the worst, and 18 bindings with a vacancy by 0.07 eV and up to 0.2, and all three heats at saturation were 0.3 to 0.7 eV too high; no compound was checked."}, "notes": ["One atom of Ni took the place of one of Mo or N in a supercell of 64 atoms that repeats every 9.5 Å, and the atoms were relaxed in the fixed cell. Each of two unlike sites was calculated."], "caution": "Some of these results are doubtful; see the notes after them.", "values": {"replaces": "Mo", "heat_of_solution_from_its_element_eV": 0.38, "chemical_potential_of_the_replaced_atom_for_that_heat_from_its_element_eV": 0.0, "heat_of_solution_at_saturation_eV": 0.66, "change_of_volume_Å3_per_solute_atom": -1.5}, "structure": {"cell": {"a": 2.862, "c": 2.84}, "sites": [["Mo", "1a", 0, 0, 0], ["N", "1d", "1/3", "2/3", 0.5]], "relaxed_in": "r²SCAN", "starting_structure": "a calculated one from the Open Quantum Materials Database"}, "ground_state": {"method": "r²SCAN", "program": "dft", "energy_above_hull_meV_per_atom": 140, "magnetic_order": "none"}, "notes_on_the_results": {"notes": ["Its heat of solution on Mo is 0.38 eV, counted from ferromagnetic fcc Ni (space group Fm-3m). By these energies the host lies above a mixture of other phases, and so can't grow in equilibrium. The conditions that those would set stand in for its growth, with a chemical potential, counted from the element at 0 K, of 0.00 eV for Mo. The heat would be 0.60 eV on N. At saturation the heat on Mo is 0.66 eV, with chemical potentials, counted from the elements at 0 K, of −0.28 eV for Ni and 0.00 eV for Mo, in equilibrium with elemental Mo, solid Mo₅N₆ (structure by analogy) and solid Mo₃Ni₂N from the Materials Project. That heat depends on how stable solid Mo₅N₆ really is, for which only a predicted structure was used. The higher the heat at saturation, the less dissolves. The host lies 140 meV per atom above its competing phases of other formulas, and is taken as level with them for the chemical potentials, which is a convention: setting them by the host and some of those phases could move a heat by many times that much.", "With the Ni on Mo, relaxing moves the nearest atoms: 6 N by 0.08 Å outwards. The Ni ends 0.41 Å off the site, and as nearest neighbours has 6 N at 1.99 to 2.56 Å and 1 Mo at 2.47 Å. By the cell's stress and the host's bulk modulus, each atom of Ni would shrink the crystal by 1.5 Å³, or 14% of a mean atom's volume. The Ni has next to no moment.", "On N the Ni would change the volume by +7.0 Å³, and has 6 Mo at 2.30 Å.", "No site between the atoms was calculated. Each cell was relaxed again after the Ni had been pushed 0.3 Å off its place, so that no symmetry could hold it. That lowered the cell's energy by 0.04 eV for the lone Ni on Mo, and the results above are for that form. A lower form may still have been missed. Zero-point motion and the entropy of vibrations are left out.", "The remaining notes are on the crystal's structure and ground state.", "Another structure of this formula, a measured one (COD 1532798) in space group P6_3mc, lies 107 meV per atom below the crystal."]}, "run_times": {"this_property": ["Choice of a supercell: 4 s on 16 vCPUs (AMD EPYC).", "r²SCAN single point (2 atoms, 6,912 k-points): 7 s on 4 vCPUs (Intel Xeon 6975P-C).", "r²SCAN single point, 2 runs (2 atoms, 6,912 k-points): 12 to 14 s each on 4 vCPUs (AMD EPYC).", "r²SCAN single point, 6 runs (64 atoms): from 42 s (3×3×3 k-mesh, spin-polarised) to 3.5 min (6×6×6 k-mesh) on 16 vCPUs (AMD EPYC), summing to 10 min.", "r²SCAN relaxation in a fixed cell, 13 runs (64 atoms, 3×3×3 k-mesh): from 34 s (5 steps) to 3.7 min (spin-polarised, 7 steps) on 16 vCPUs (AMD EPYC), summing to 21 min.", "Together these used 8.3 vCPU-hours.", "Its runs, timed or not, include those on the perfect crystal, but not any shared ones behind its elements' energies and its competing phases."]}}